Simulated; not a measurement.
{"formula": "HfPd12In3", "space_group": "P4/mmm", "property": "Bader charges", "method": {"name": "r²SCAN, with Bader's analysis of the density", "program": "our DFT code", "known_error": "In our tests on over 100 crystals, our DFT code's and VASP's mean charges of an element differed by 0.01 e in the median, and by about 0.3 e at most, in perchlorates, where our DFT code's match a calculation with all the electrons."}, "notes": ["Sites are numbered by element in the order of the structure's list, and are given only where an element's atoms differ by 0.05 e or more.", "A Bader charge is not an oxidation state: in a salt it's usually smaller, and in an alloy it also counts how the atoms share the space.", "Our own script averages the atoms' charges, and gives any maximum of the density on a bond between two like atoms of a non-metal or metalloid to those atoms.", "Electrons between the atoms, as in an electride, count as an atom's unless the density has a maximum there.", "The values leave out spin–orbit coupling."], "structure": {"cell": {"a": 3.989, "c": 16.036}, "sites": [["Hf", "1a", 0, 0, 0], ["Pd", "1c", 0.5, 0.5, 0], ["Pd", "1d", 0.5, 0.5, 0.5], ["Pd", "2h", 0.5, 0.5, 0.2474], ["Pd", "4i", 0, 0.5, 0.1219], ["Pd", "4i", 0, 0.5, 0.3745], ["In", "1b", 0, 0, 0.5], ["In", "2g", 0, 0, 0.2511]], "relaxed_in": "r²SCAN", "starting_structure": "a calculated one from the Alexandria database"}, "values": {"mean_charges_e": {"Hf": 1.87, "Pd": -0.36, "In": 0.84}, "charges_of_unlike_sites_e": {"Pd1": -0.54, "Pd2": -0.29, "Pd3": -0.31, "Pd4": -0.45, "Pd5": -0.29}, "mean_basin_volumes_Å3": {"Hf": 12.2, "Pd": 16.6, "In": 14.7}}, "ground_state": {"method": "r²SCAN", "program": "our DFT code", "energy_above_hull_meV_per_atom": 17, "magnetic_order": "none"}, "run_times": {"this_property": ["Our DFT code, r²SCAN single point with Bader charges (16 atoms, 864 k-points): 32 s on 16 vCPUs (AMD EPYC)."]}}